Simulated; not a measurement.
{"formula": "Li3TaO4", "space_group": "C2/c", "property": "core-level shift in X-ray photoemission", "of": {"line": "O 1s", "reference": "IrO₂, in space group 136"}, "method": {"name": "r²SCAN without spin–orbit coupling, with a core electron taken out of one atom in a supercell of 64 atoms, and the valence electrons relaxed (ΔSCF). Our own script subtracts the reference crystal's result", "program": "VASP 6.6.1, with our DFT code and pydefect 0.10.1 for a charged supercell's images", "known_error": "In our tests on 16 lines of oxides with a gap, 11 shifts were 0.4 to 1.5 eV above the measured ones, by 1.1 on average, and the others, which were Ti's and those of the narrow-gap Bi₂O₂Se, were up to 0.8 below them."}, "notes": ["The hole leaves the supercell charged. The screening part includes a correction of +0.69 eV for its periodic images, with the electrons' permittivity of 3.4 to 3.8 that our DFT code gives in r²SCAN.", "Counted from the valence band's top, as the known error's measurements of such crystals are too, a shift tells as much of that top as of the atom's charge. Counted from the Fermi level, as most spectra are, the line would lie higher by up to that top's real distance from the conduction band. The top is r²SCAN's, whose error differs between kinds of state, so a small shift between two crystals with unlike tops may be the functional's.", "The sites of O are numbered as the structure lists them, and a value without a site is the mean over its atoms.", "A positive shift is a higher binding energy than the reference's. The initial-state part is from the level's depth in the ground state, and the screening part is positive where the hole is screened less well than in the reference. Satellites, vibrations and surfaces are left out.", "The level's depth is from the crystal's own cell, and the screening part from two runs of the supercell with the same settings, with the hole and without. There the hole's atom is a species of its own, and the others may have softer PAW files.", "The reference was calculated at its measured structure.", "The remaining notes are on the crystal's structure and ground state.", "In a wide-gap oxide of Ti, V, Nb, Ta, Mo or W, the gap in r²SCAN is typically 0 to 15% below the measured edge of absorption, by our tests."], "values": {"binding_energy_from_the_valence_band_top_eV": 527.86, "binding_energy_shift_eV": -2.14, "initial_state_part_eV": -3.99, "screening_part_eV": 1.85, "binding_energy_from_the_valence_band_top_by_site_eV": {"O1": 527.91, "O2": 527.82, "O3": 527.91, "O4": 527.81}, "binding_energy_shift_by_site_eV": {"O1": -2.09, "O2": -2.18, "O3": -2.09, "O4": -2.19}, "initial_state_part_by_site_eV": {"O1": -3.91, "O2": -4.06, "O3": -3.91, "O4": -4.06}, "screening_part_by_site_eV": {"O1": 1.82, "O2": 1.87, "O3": 1.82, "O4": 1.87}, "counted_from": "the valence band's top", "reference_counted_from": "the Fermi level"}, "structure": {"cell": {"a": 8.481, "b": 8.495, "c": 9.28, "beta": 117.08}, "sites": [["Li", "8f", 0.0411, 0.1021, 0.1251], ["Li", "8f", 0.1809, 0.3767, 0.3636], ["Li", "8f", 0.1868, 0.1186, 0.8863], ["Ta", "8f", 0.0796, 0.3583, 0.6248], ["O", "8f", 0.0578, 0.3905, 0.1126], ["O", "8f", 0.0605, 0.1373, 0.6178], ["O", "8f", 0.1657, 0.3761, 0.8625], ["O", "8f", 0.1956, 0.1249, 0.3678]], "relaxed_in": "r²SCAN", "starting_structure": "a measured one from the Crystallography Open Database"}, "ground_state": {"method": "r²SCAN", "program": "our DFT code", "energy_above_hull_meV_per_atom": 0, "magnetic_order": "none"}, "run_times": {"this_property": ["Our DFT code, r²SCAN DFPT permittivity and Born charges with their ground state (32 atoms, 32 k-points): 65 s on 16 vCPUs (AMD EPYC).", "pydefect, image-charge correction: 2 s on 4 vCPUs (AMD EPYC).", "Its runs, timed or not, include those on its reference."]}}